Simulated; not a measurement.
{"fragment": "Al(C2H5)(MeCp)", "formula": "AlC8H12", "abbreviations": {"MeCp": "methylcyclopentadienyl, C6H7"}, "face": "Al₃Sc(111)", "about": "Part of a network of reactions for the thermal atomic layer deposition of Al3Sc on itself. The slab was cut from the crystal at rev-vdW-DF2's lattice (a = 4.094 Å), and is 7.3 Å thick, with its lowest 50% of atoms held and Al and Sc outermost. In rev-vdW-DF2 it had the lowest surface energy of 9 endings of 5 low-index faces that aren't polar, each in its smallest cell, at chemical potentials midway between those of the film's equilibria with its two neighbouring solids. In rev-vdW-DF2's tests of this slab with Cl, CO and an adatom, a finer k-mesh than the energies' moved an energy of adsorption by up to 0.03 eV (2.3%), a wider cell (where the site was the same) by 0.04 eV (2.8%), and more held layers by 0.11 eV (7.6%), where the percentages are of those energies' mean size.", "method": "Plane-wave PAW DFT. rev-vdW-DF2 made the structures and vibrations, from starts that learned potentials proposed, and r²SCAN+rVV10, optB88-vdW and RPBE are single points on those structures. optB88-vdW is close kin to rev-vdW-DF2, so their agreement shows little, and RPBE has no dispersion, so it binds large fragments too weakly. A star marks what is adsorbed. Each fragment is alone in its cell on a clean face, where a film that grows is crowded and rough. Energies are electronic, with no zero-point energy unless they say so. The slab is Al48Sc16, with its lowest 32 atoms held, in a cell of 1.16 nm² by 25 Å, with a dipole correction. Its k-mesh is 2×2 shifted for structures and 3×3 shifted for energies, which are extrapolated from a Gaussian smearing of 0.2 eV. Each energy had a search for lower electronic states. rev-vdW-DF2's also tested for a magnet, and the other methods have spin only where it found one. Free molecules and solids were relaxed in rev-vdW-DF2 too, in cells and meshes of their own, and each method has one cutoff for them and the slab. Atoms count as bonded within 1.22 times the sum of their covalent radii plus 0.1 Å, and hollows of different stacking aren't told apart. Wavenumbers are with the slab held still, so by the reduced mass the stretch of a bond to one of its atoms is too low, by up to about half where that atom is much the lighter.", "search": "The learned potential PET-MAD relaxed 112 starts, which were made by docking it at random sites. It then tried 96 changes to the lowest. Another learned potential relaxed 144 more starts. DFT relaxed 5 of the proposed structures.", "known_errors": ["Against 9 binding energies of H, O and small molecules on Ru, Rh and Ir, derived from measurements, the mean absolute error was 0.33 eV (29% of the mean size) in rev-vdW-DF2, 0.49 (43%) in r²SCAN+rVV10, 0.33 (29%) in optB88-vdW and 0.29 (25%) in RPBE. In rev-vdW-DF2, all of them were too strong. RPBE's error is mostly that of NH₃ and two alkanes, which it binds too weakly or not at all. In rev-vdW-DF2, 7 differences between them of over 0.2 eV (0.61 on average) were 25% off, and 100% had the right sign. So rev-vdW-DF2 missed our pass mark (0.2 eV and 25%, with differences under 50% off and 85% right in sign). Trends between faces are barely tested. No measured case had a halogen, a precursor or a large ligand, or was on Mo or a compound.", "In all 26 whole reactions that were checked against tabulated enthalpies (of metal halides, carbonyls and RuO₄), all four methods put the way from the gaseous precursor to the film too far uphill, by a mean 1.6 to 1.9 eV a molecule (47% to 57% of the mean size). Their spread doesn't show this error, and how it's shared among the steps is unknown.", "A random 75 early fragments were searched again, about three times as hard and from another seed. In rev-vdW-DF2 that found a state over 0.1 eV lower (3% of a mean formation energy) in 6 of them, by at most 0.8 eV. The larger ones among them had had about 50 to 65 starts on PET-MAD, where later ones have 112."], "first_starts_that_became_something_else_on_PET-MAD": {"Al(C2H5)* + (MeCp)*": 1}, "formation_energy_eV": {"reaction": "Al(solid) + 8 CH4(g) → Al(C2H5)(MeCp)* + 10 H2(g)", "rev-vdW-DF2": 6.46, "r²SCAN+rVV10": 7.44, "optB88-vdW": 6.24, "RPBE": 8.78, "range": "2.54 eV, 35% of their mean size (1.20 eV without RPBE)", "signs": "agree"}, "in_rev-vdW-DF2": {"bonded": "Al to 2 Al and 1 Sc; C to 1 Sc", "bonds_to_the_slab_Å": {"Al1–Al(s)": [2.59, 2.67], "Al1–Sc(s)": [2.83], "C16–Sc(s)": [2.78]}, "own_bonds_Å": {"Al1–C2": 2.02, "C2–C5": 1.54, "C9–C13": 1.49, "C13–C14": 1.39, "C14–C16": 1.44, "C16–C18": 1.38, "Al1–C20": 2.08, "C13–C20": 1.46, "C18–C20": 1.47}, "bader_charge_e": "not given, as its basins were doubtful", "work_function_eV": {"clean": 4.43, "with_it": 3.9}, "d_band_centre_of_the_bonded_atoms_when_clean_eV": 1.95, "largest_move_of_a_slab_atom_Å": 0.24, "wavenumbers_cm-1": "46 55 57 70 85 97 121 130 139 145 158 177 226 265 275 334 405 531 568 578 615 640 721 764 808 820 870 891 912 946 955 969 982 1005 1012 1070 1163 1176 1207 1209 1296 1350 1357 1358 1366 1414 1420 1435 1438 1446 1499 2763 2860 2909 2913 2950 2964 2974 2998 3010 3011 3088 3117", "poses_and_their_eV_above_it_on_the_structures_mesh": [["Al to 2 Al and 1 Sc; C to 1 Sc", 0.0], ["Al to 2 Al and 1 Sc", 0.02], ["Al to 2 Al and 1 Sc; C to 1 Sc; H to 1 Sc", 0.07], ["Al to 3 Al and 1 Sc; C to 1 Sc", 0.07], ["Al to 3 Al and 1 Sc; C to 1 Sc", 0.11]], "structure_Å": "Al1 0.00 0.00 1.94; C2 1.52 1.03 2.78; H3 2.32 1.44 2.13; H4 2.06 0.27 3.38; C5 1.00 2.16 3.68; H6 1.81 2.64 4.25; H7 0.51 2.95 3.08; H8 0.26 1.81 4.41; C9 -3.31 -0.13 3.50; H10 -3.19 0.25 4.53; H11 -4.36 -0.45 3.38; H12 -3.14 0.73 2.83; C13 -2.36 -1.24 3.22; C14 -2.67 -2.51 2.76; H15 -3.68 -2.88 2.58; C16 -1.47 -3.30 2.68; H17 -1.42 -4.38 2.48; C18 -0.40 -2.52 3.09; H19 0.63 -2.84 3.20; C20 -0.91 -1.17 3.39; H21 -0.50 -0.63 4.26; Sc(s) 1.63 1.15 -0.08; Al(s) -1.32 1.25 -0.02; Al(s) 0.26 -1.42 -0.21; Sc(s) -1.26 -3.83 -0.04"}, "run_times": ["a search for a fragment's poses with the learned potential PET-MAD (85 atoms): 906 s on 16 vCPUs (AMD EPYC).", "relaxations with a learned potential, and not DFT (85 atoms): 44 s on one shared H100.", "rev-vdW-DF2 relaxation of a slab, 6 runs (64 to 85 atoms): 17 to 298 s each on 16 vCPUs (AMD EPYC).", "rev-vdW-DF2 single point on a slab, with a search for lower electronic states, 4 runs (64 to 85 atoms): 14 to 219 s each on 16 vCPUs (AMD EPYC).", "r²SCAN+rVV10 single point on a slab, with a search for lower electronic states, 2 runs (64 to 85 atoms): 59 to 92 s each on 16 vCPUs (AMD EPYC).", "optB88-vdW single point on a slab, with a search for lower electronic states, 2 runs (64 to 85 atoms): 23 to 38 s each on 16 vCPUs (AMD EPYC).", "RPBE single point on a slab, with a search for lower electronic states, 2 runs (64 to 85 atoms): 12 to 30 s each on 16 vCPUs (AMD EPYC).", "rev-vdW-DF2 force constants of an adsorbate by finite differences in the DFT code, 4 runs (85 atoms): 398 to 473 s each on 16 vCPUs (AMD EPYC)."]}